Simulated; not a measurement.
{"material": "amorphous SiO₂/largely crystalline HfO₂ with an oxide layer of 50% Al and 50% Ge", "family": "dipole layers between amorphous silica and largely crystalline hafnia", "design": {"dopant": "Ge", "codopant": "Al", "share": 50}, "added_cations_1e14_per_cm2": {"Al": 3.63, "Ge": 3.63}, "method": "Learned potentials made this structure. NEP89 quenched the two films, and PET-MAD relaxed them, and then, with every mass set to 25 u, melted the middle of the stack at 5000 K, held it at 3200 K for 4.5 ps, cooled it to 1400 K in 9 ps and then to 100 K, and relaxed it. r²SCAN at 500 eV (PAW, Γ point, dipole correction) then relaxed it for up to 12 steps, towards 0.12 eV/Å. Atoms tagged 0 stayed where the potentials put them, and those tagged 2 moved as one body. The undoped stacks' and crystalline oxides' values were calculated beforehand in the DFT code, with the same PAW files. A threshold shift is the vacuum step of a blank, which is the same stack with a layer of HfO₂, less this stack's.", "check_against_measurements": "This method missed its check: for six elements, differences between mean shifts were 0.32 V off, where 0.25 was allowed and predicting no change gives 0.44. That supports a large change's direction, and not its size. The other quantities are unchecked. Measured with Al alone, in other stacks: +40 mV for each 10¹⁴/cm² (Suarez-Segovia et al., IEEE Electron Device Letters), and +0.12 V for 0.56 nm of its oxide (Zheng et al., IEEE Transactions on Electron Devices, 2022). No measured shift was compared for Ge.", "limits": "There is no silicon channel, gate metal or fixed charge, and the layer was put at the interface by hand. The potentials have no explicit long-range electrostatics. PET-MAD's energies favour large dipoles more than r²SCAN's do, so it probably exaggerates differences between layers. The slab's free faces can set its gap. The melt's height is fixed by an assumed volume for each oxide, which the added thickness mostly repeats.", "note": "This is one small glass. Its step scatters from glass to glass by 0.6 to 1.2 V, depending on the layer, so only the mean of many is a prediction. A state's shares are as the DFT code divides it among the atoms, and another division would give other shares.", "zero_of_the_shifts": "The blank only adds HfO₂ to HfO₂, which should shift nothing, yet its vacuum step lies 0.26 ± 0.05 V from that of the stack with no layer, for an unknown cause. So the zero of these shifts is unsure by about that much, and those from the blank were mostly more negative than the measured ones.", "threshold_shift_of_all_cells_V": {"mean": 0.237, "standard_error": 0.084, "cells": 124, "mean_from_the_stack_with_no_layer": 0.502}, "r2SCAN": {"vacuum_step_hafnia_less_silica_eV": -1.453, "slab_gap_eV": 3.626, "highest_filled_state_shares": {"Si": 0.0, "O": 0.95, "Hf": 0.05, "Al": 0.0, "Ge": 0.0}, "lowest_empty_state_shares": {"Si": 0.01, "O": 0.54, "Hf": 0.11, "Al": 0.01, "Ge": 0.33}, "threshold_shift_V": 0.491, "largest_force_left_eV_per_angstrom": 0.055, "dopants": {"Al": {"effective_coordination_number": 3.84, "oxygen_bond_angstrom": 1.771, "share_of_its_oxygens_on_Si": 0.44, "share_of_its_oxygens_on_Hf": 0.44}, "Ge": {"effective_coordination_number": 3.88, "oxygen_bond_angstrom": 1.768, "share_of_its_oxygens_on_Si": 0.21, "share_of_its_oxygens_on_Hf": 0.43}}, "Si_O_Si_bridges": 42, "oxygens_on_one_Si": 12, "O_O_bonds": 0}, "structure_from_the_learned_potentials": {"cell_angstrom": [10.5, 10.5, 29.0], "elements": "Si O Si O O Si Si O Si O O O O Si O Si O O O O Si O Si O O Si Si Si O O O O Si O O Si O O O Si O O O Si O Si O O O O O O O Si Si O O O O O O O Si Si Si O Si O O Si O O Hf Hf Hf Hf Hf O O O Hf Hf O Hf Hf O O O O O O Hf O O O O O O Hf Hf O Hf O O O O O O Hf O O O Hf O Hf O Hf Hf O O O O O Hf O Hf O O O O O Hf Hf O Hf Hf O O O O O O O O O O O O Al O O O O Al Ge Ge O Al O O O Ge O Al O Ge", "tags": "1111001010010000000001011110000101010010101000101011001100011111111100112221222221112211211212121111121211121212221211212212121212211221211121221111111111111111111111", "positions_angstrom": [[7.342, 4.835, 9.222], [5.556, 1.997, 11.889], [2.44, 1.92, 10.646], [4.475, 0.252, 13.672], [0.617, 8.298, 5.867], [5.634, 7.336, 8.548], [5.71, 3.61, 11.733], [6.863, 6.361, 8.997], [9.986, 8.776, 11.591], [8.092, 10.269, 7.944], [0.619, 5.64, 6.003], [4.937, 7.858, 9.873], [3.835, 1.949, 5.377], [0.667, 4.243, 6.833], [4.625, 6.351, 7.722], [8.202, 0.136, 6.349], [4.425, 3.103, 7.618], [7.179, 9.641, 5.537], [0.771, 4.534, 8.431], [8.822, 2.155, 8.578], [4.677, 1.736, 8.457], [6.59, 3.979, 10.41], [8.435, 2.931, 7.211], [2.771, 9.357, 9.63], [6.181, 4.038, 13.273], [2.802, 4.773, 11.301], [5.405, 0.439, 12.274], [1.352, 7.004, 6.463], [7.817, 1.752, 6.226], [5.42, 7.312, 5.376], [9.778, 3.491, 6.511], [0.26, 9.3, 10.327], [3.579, 0.453, 6.02], [6.837, 10.386, 12.743], [2.006, 3.444, 6.4], [3.916, 8.829, 10.646], [9.753, 10.49, 5.869], [1.272, 7.04, 8.097], [3.332, 8.132, 11.936], [5.799, 8.831, 5.942], [4.83, 10.105, 11.061], [2.869, 7.014, 5.914], [1.95, 3.414, 11.021], [7.788, 0.97, 8.992], [6.238, 1.427, 8.781], [0.658, 9.84, 6.365], [8.796, 5.114, 9.856], [2.009, 0.063, 5.81], [0.392, 6.238, 10.526], [0.725, 9.852, 7.974], [8.042, 0.76, 10.592], [9.381, 10.002, 12.414], [3.978, 0.544, 7.598], [3.627, 3.347, 6.223], [9.351, 6.076, 11.024], [1.361, 1.14, 9.726], [5.976, 8.555, 7.535], [4.214, 4.76, 5.624], [7.401, 4.099, 7.734], [0.622, 8.214, 12.685], [8.9, 7.66, 11.175], [3.84, 1.958, 9.819], [8.603, 1.947, 17.922], [1.281, 5.865, 9.22], [8.215, 0.593, 12.222], [4.34, 4.381, 11.504], [1.333, 10.053, 9.422], [9.001, 5.5, 12.475], [4.566, 9.791, 5.459], [4.319, 6.324, 6.119], [8.518, 1.826, 13.208], [2.726, 5.635, 9.906], [6.941, 4.389, 22.093], [9.529, 2.636, 23.191], [4.278, 9.638, 23.184], [0.288, 0.709, 16.158], [9.531, 9.635, 23.189], [8.382, 0.889, 23.617], [5.532, 6.136, 21.608], [2.81, 6.138, 21.804], [1.695, 4.389, 22.095], [2.941, 7.787, 18.273], [10.102, 9.58, 17.484], [3.586, 4.923, 17.184], [9.528, 6.134, 23.191], [5.572, 4.391, 23.568], [1.727, 6.314, 17.814], [1.132, 4.364, 19.841], [0.322, 7.89, 23.557], [5.017, 4.473, 15.865], [7.102, 2.429, 18.042], [1.695, 7.889, 22.088], [6.852, 0.936, 20.065], [8.38, 4.389, 23.619], [7.327, 9.391, 17.934], [0.321, 4.384, 23.565], [6.669, 4.372, 19.961], [1.517, 1.572, 17.634], [5.658, 2.565, 19.414], [0.356, 9.635, 19.341], [1.606, 7.89, 19.91], [6.944, 7.883, 22.089], [8.414, 4.066, 15.325], [2.808, 2.64, 21.807], [1.491, 0.814, 20.031], [10.138, 9.603, 15.056], [2.269, 7.983, 14.527], [0.283, 2.631, 21.609], [0.579, 2.472, 19.375], [8.062, 6.134, 21.797], [6.665, 7.91, 20.045], [5.529, 2.646, 21.608], [6.945, 0.888, 22.089], [2.808, 9.639, 21.796], [8.692, 8.014, 17.394], [5.571, 0.89, 23.556], [0.066, 4.4, 16.345], [6.036, 9.778, 19.402], [8.382, 7.881, 23.617], [8.255, 7.38, 15.536], [8.057, 2.64, 21.803], [3.131, 7.892, 23.614], [10.485, 5.749, 14.935], [4.278, 2.64, 23.194], [3.632, 2.788, 14.134], [1.692, 0.888, 22.09], [9.711, 3.212, 17.952], [3.131, 0.887, 23.615], [4.25, 3.581, 18.471], [0.28, 9.64, 21.604], [5.572, 7.889, 23.56], [5.967, 6.149, 19.466], [8.653, 5.808, 14.406], [3.131, 4.392, 23.624], [4.28, 6.139, 23.193], [0.328, 6.236, 19.312], [5.531, 9.634, 21.601], [9.616, 7.945, 19.357], [4.086, 6.227, 19.029], [3.884, 0.668, 16.347], [0.287, 6.134, 21.61], [4.013, 7.017, 16.533], [0.322, 0.883, 23.563], [8.054, 9.636, 21.807], [10.491, 2.527, 15.254], [4.72, 8.844, 18.12], [9.474, 1.097, 19.076], [1.97, 4.08, 16.539], [2.934, 1.283, 13.675], [1.736, 0.336, 14.574], [6.186, 1.819, 15.118], [6.623, 6.828, 17.572], [2.263, 5.571, 12.579], [3.096, 0.654, 17.93], [5.213, 3.313, 14.618], [1.054, 9.156, 14.241], [4.484, 0.827, 19.046], [2.253, 7.239, 12.91], [2.143, 9.626, 18.101], [9.641, 5.941, 17.716], [8.743, 1.281, 16.406], [5.231, 0.316, 15.354], [2.577, 1.095, 12.016], [8.701, 2.391, 14.851], [5.853, 9.174, 15.519], [5.51, 7.958, 16.76]]}, "structure_after_r2SCAN": {"cell_angstrom": [10.5, 10.5, 29.0], "elements": "Si O Si O O Si Si O Si O O O O Si O Si O O O O Si O Si O O Si Si Si O O O O Si O O Si O O O Si O O O Si O Si O O O O O O O Si Si O O O O O O O Si Si Si O Si O O Si O O Hf Hf Hf Hf Hf O O O Hf Hf O Hf Hf O O O O O O Hf O O O O O O Hf Hf O Hf O O O O O O Hf O O O Hf O Hf O Hf Hf O O O O O Hf O Hf O O O O O Hf Hf O Hf Hf O O O O O O O O O O O O Al O O O O Al Ge Ge O Al O O O Ge O Al O Ge", "tags": "1111001010010000000001011110000101010010101000101011001100011111111100112221222221112211211212121111121211121212221211212212121212211221211121221111111111111111111111", "positions_angstrom": [[7.384, 4.852, 9.198], [5.682, 1.95, 11.835], [2.47, 1.892, 10.66], [4.606, 0.174, 13.606], [0.617, 8.298, 5.867], [5.634, 7.336, 8.548], [5.81, 3.565, 11.687], [6.863, 6.361, 8.997], [10.083, 8.721, 11.56], [8.092, 10.269, 7.944], [0.619, 5.64, 6.003], [4.961, 7.829, 9.892], [3.835, 1.949, 5.377], [0.667, 4.243, 6.833], [4.625, 6.351, 7.722], [8.202, 0.136, 6.349], [4.425, 3.103, 7.618], [7.179, 9.641, 5.537], [0.771, 4.534, 8.431], [8.822, 2.155, 8.578], [4.677, 1.736, 8.457], [6.712, 3.966, 10.4], [8.435, 2.931, 7.211], [2.869, 9.389, 9.54], [6.289, 3.991, 13.216], [2.896, 4.728, 11.254], [5.528, 0.396, 12.218], [1.352, 7.004, 6.463], [7.817, 1.752, 6.226], [5.42, 7.312, 5.376], [9.778, 3.491, 6.511], [0.433, 9.208, 10.338], [3.579, 0.453, 6.02], [6.951, 10.332, 12.702], [2.006, 3.444, 6.4], [3.951, 8.846, 10.612], [9.753, 10.49, 5.869], [1.272, 7.04, 8.097], [3.3, 8.184, 11.888], [5.799, 8.831, 5.942], [4.91, 10.088, 11.014], [2.869, 7.014, 5.914], [1.998, 3.392, 11.021], [7.788, 0.97, 8.992], [6.238, 1.427, 8.781], [0.658, 9.84, 6.365], [8.864, 5.159, 9.747], [2.009, 0.063, 5.81], [0.473, 6.191, 10.543], [0.725, 9.852, 7.974], [8.092, 0.724, 10.566], [9.494, 9.97, 12.35], [3.978, 0.544, 7.598], [3.627, 3.347, 6.223], [9.408, 6.06, 10.959], [1.385, 1.12, 9.737], [5.976, 8.555, 7.535], [4.214, 4.76, 5.624], [7.401, 4.099, 7.734], [0.659, 8.118, 12.688], [8.976, 7.646, 11.101], [3.864, 1.934, 9.829], [8.812, 1.875, 17.838], [1.328, 5.848, 9.206], [8.322, 0.552, 12.18], [4.429, 4.304, 11.426], [1.402, 10.041, 9.392], [9.01, 5.458, 12.382], [4.566, 9.791, 5.459], [4.319, 6.324, 6.119], [8.647, 1.782, 13.152], [2.786, 5.589, 9.859], [7.205, 4.285, 21.973], [9.793, 2.532, 23.072], [4.542, 9.534, 23.064], [0.477, 0.653, 16.112], [9.795, 9.532, 23.069], [8.646, 0.785, 23.497], [5.796, 6.033, 21.488], [3.075, 6.034, 21.684], [1.959, 4.285, 21.975], [3.194, 7.713, 18.143], [10.357, 9.494, 17.4], [3.781, 4.845, 17.104], [9.792, 6.031, 23.071], [5.836, 4.288, 23.448], [1.976, 6.244, 17.695], [1.386, 4.27, 19.717], [0.586, 7.787, 23.438], [5.211, 4.377, 15.802], [7.314, 2.372, 17.94], [1.959, 7.785, 21.968], [7.103, 0.837, 19.941], [8.645, 4.285, 23.499], [7.568, 9.3, 17.81], [0.586, 4.28, 23.445], [6.925, 4.274, 19.85], [1.77, 1.496, 17.535], [5.882, 2.479, 19.314], [0.622, 9.532, 19.248], [1.872, 7.794, 19.796], [7.208, 7.78, 21.969], [8.58, 3.977, 15.271], [3.072, 2.537, 21.688], [1.733, 0.724, 19.918], [10.217, 9.589, 14.984], [2.339, 7.893, 14.508], [0.548, 2.527, 21.489], [0.825, 2.384, 19.25], [8.326, 6.031, 21.678], [6.913, 7.808, 19.925], [5.793, 2.543, 21.488], [7.209, 0.785, 21.97], [3.072, 9.536, 21.676], [8.938, 7.944, 17.287], [5.835, 0.786, 23.436], [0.267, 4.322, 16.218], [6.283, 9.683, 19.286], [8.646, 7.778, 23.497], [8.457, 7.294, 15.45], [8.321, 2.536, 21.683], [3.396, 7.788, 23.495], [10.644, 5.629, 14.776], [4.543, 2.536, 23.074], [3.786, 2.693, 14.096], [1.956, 0.784, 21.97], [9.934, 3.123, 17.845], [3.395, 0.783, 23.495], [4.469, 3.524, 18.408], [0.544, 9.536, 21.484], [5.836, 7.785, 23.44], [6.212, 6.048, 19.351], [8.788, 5.709, 14.329], [3.395, 4.288, 23.505], [4.544, 6.035, 23.074], [0.589, 6.14, 19.189], [5.795, 9.53, 21.481], [9.875, 7.839, 19.241], [4.337, 6.172, 18.92], [4.102, 0.575, 16.259], [0.551, 6.03, 21.491], [4.249, 6.935, 16.404], [0.586, 0.78, 23.443], [8.318, 9.532, 21.687], [10.673, 2.44, 15.161], [4.966, 8.783, 17.985], [9.711, 1.014, 18.964], [2.169, 3.996, 16.462], [3.062, 1.195, 13.657], [1.892, 0.215, 14.558], [6.369, 1.732, 15.018], [6.847, 6.738, 17.467], [2.429, 5.536, 12.548], [3.334, 0.567, 17.84], [5.372, 3.213, 14.555], [1.133, 9.072, 14.213], [4.715, 0.74, 18.958], [2.321, 7.19, 12.874], [2.386, 9.549, 18.008], [9.899, 5.838, 17.598], [8.927, 1.199, 16.328], [5.434, 0.219, 15.254], [2.622, 1.057, 12.017], [8.872, 2.307, 14.795], [6.07, 9.082, 15.389], [5.75, 7.867, 16.639]]}, "run_times": ["melt and quench of 2 cells with the learned potential PET-MAD, 64 runs (166 atoms): 2,075 to 5,449 s each on 4 vCPUs (AMD EPYC, Intel Xeon).", "r²SCAN relaxation, 128 runs (166 atoms): 101 to 726 s each on 16 vCPUs (AMD EPYC, Intel Xeon).", "HSE06 single point, 4 runs (166 atoms): 355 to 490 s each on 16 vCPUs (AMD EPYC)."]}